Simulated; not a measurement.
{"formula": "MgAlBO4", "space_group": "Pnma", "property": "electric field gradients and quadrupole couplings", "method": {"name": "r²SCAN", "program": "dft", "known_error": "In our tests on 74 crystals, 83 quadrupole couplings of various elements lay typically 10% from the measured ones, and within 25% four times in five, though small ones can be far off."}, "notes": ["The gradients are for atoms at rest. Vzz is the tensor's principal value of largest size. A coupling is the size of eQVzz/h, for the isotope's tabulated quadrupole moment Q (Stone, IAEA, INDC(NDS)-0833, 2021). A site's number counts its element's sites in the structure's order.", "The remaining notes are on the crystal's structure and ground state.", "The gap in r²SCAN is typically 20 to 30% too narrow, by our tests."], "structure": {"cell": {"a": 9.867, "b": 5.673, "c": 4.325}, "sites": [["Mg", "4c", 0.2243, 0.25, 0.4859], ["Al", "4a", 0, 0, 0], ["B", "4c", 0.4127, 0.25, 0.9086], ["O", "4c", 0.056, 0.25, 0.7561], ["O", "4c", 0.4193, 0.25, 0.2405], ["O", "8d", 0.1489, 0.5386, 0.2649]], "relaxed_in": "r²SCAN", "starting_structure": "a measured one from the Crystallography Open Database"}, "values": {"sites": {"Mg": {"Vzz_1e21_V_per_m2": 1.09, "asymmetry": 0.4, "isotope": "25Mg", "quadrupole_coupling_size_MHz": 5.26, "highest_NQR_line_MHz": 1.53}, "Al": {"Vzz_1e21_V_per_m2": 2.19, "asymmetry": 0.7, "Vzz_axis": "towards a neighbouring O", "isotope": "27Al", "quadrupole_coupling_size_MHz": 7.75, "highest_NQR_line_MHz": 2.15}, "B": {"Vzz_1e21_V_per_m2": 0.87, "asymmetry": 0.3, "isotope": "11B", "quadrupole_coupling_size_MHz": 0.854, "highest_NQR_line_MHz": 0.433}, "O1": {"Vzz_1e21_V_per_m2": 4.79, "asymmetry": 0.21, "isotope": "17O", "quadrupole_coupling_size_MHz": 2.97, "highest_NQR_line_MHz": 0.882}, "O2": {"Vzz_1e21_V_per_m2": 6.75, "asymmetry": 0.25, "isotope": "17O", "quadrupole_coupling_size_MHz": 4.18, "highest_NQR_line_MHz": 1.24}, "O3": {"Vzz_1e21_V_per_m2": 6.41, "asymmetry": 0.58, "isotope": "17O", "quadrupole_coupling_size_MHz": 3.97, "highest_NQR_line_MHz": 1.13}}}, "ground_state": {"method": "r²SCAN", "program": "dft", "energy_above_hull_meV_per_atom": 0, "magnetic_order": "none"}, "notes_on_the_results": {"notes": ["By Löwdin's projections, Al's p orbital along the axis of Vzz holds 0.42 electrons, and the two across it 0.42 each on average. These counts move charge from anions to cations, so they compare only between sites with like neighbours, and to about 0.03 electron. So small an imbalance says little about the gradient."]}, "run_times": {"this_property": ["r²SCAN single point with electric field gradients (28 atoms, 168 k-points): 4 s on 16 vCPUs (AMD EPYC).", "r²SCAN single point (28 atoms, 168 k-points): 4 s on 16 vCPUs (AMD EPYC).", "Together these used 2.1 vCPU-minutes."]}}